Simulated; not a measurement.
{"formula": "C9H17Cl4N3O5Pt", "space_group": "P-1", "property": "Bader charges", "method": {"name": "r²SCAN+rVV10, with Bader's analysis of the density", "program": "our DFT code", "known_error": "In our tests on over 100 crystals, our DFT code's and VASP's mean charges of an element differed by 0.01 e in the median, and by about 0.3 e at most, in perchlorates, where our DFT code's match a calculation with all the electrons."}, "notes": ["Sites are numbered by element in the order of the structure's list, and are given only where an element's atoms differ by 0.05 e or more.", "A Bader charge is not an oxidation state: in a salt it's usually smaller, and in an alloy it also counts how the atoms share the space.", "Our own script averages the atoms' charges, and gives any maximum of the density on a bond between two like atoms of a non-metal or metalloid to those atoms.", "The values leave out spin–orbit coupling.", "The remaining notes are on the crystal's structure and ground state.", "In a crystal of molecules, the gap in r²SCAN+rVV10 was typically 35 to 45% narrower than by G₀W₀ in our tests."], "structure": {"cell": {"a": 6.635, "b": 8.024, "c": 16.568, "alpha": 78.74, "beta": 81.72, "gamma": 72.25}, "sites": [["N", "2i", 0.1257, 0.0236, 0.1898], ["N", "2i", 0.2837, 0.1927, 0.2998], ["N", "2i", 0.3187, 0.7167, 0.3998], ["H", "2i", 0.0153, 0.9625, 0.1839], ["H", "2i", 0.0887, 0.2769, 0.0324], ["H", "2i", 0.1055, 0.7872, 0.9637], ["H", "2i", 0.0967, 0.1945, 0.9082], ["H", "2i", 0.1332, 0.2826, 0.8148], ["H", "2i", 0.2015, 0.2339, 0.5754], ["H", "2i", 0.2096, 0.0775, 0.4593], ["H", "2i", 0.249, 0.5367, 0.5458], ["H", "2i", 0.2422, 0.7152, 0.1511], ["H", "2i", 0.3184, 0.0585, 0.32], ["H", "2i", 0.3175, 0.885, 0.009], ["H", "2i", 0.3432, 0.5128, 0.286], ["H", "2i", 0.3995, 0.213, 0.254], ["H", "2i", 0.3805, 0.0627, 0.8425], ["H", "2i", 0.4145, 0.1681, 0.9722], ["H", "2i", 0.4756, 0.6599, 0.0234], ["H", "2i", 0.5073, 0.6793, 0.1704], ["Pt", "2i", 0.0068, 0.2513, 0.237], ["C", "2i", 0.2308, 0.2955, 0.5122], ["C", "2i", 0.2359, 0.2071, 0.4474], ["C", "2i", 0.2592, 0.463, 0.4965], ["C", "2i", 0.2771, 0.2852, 0.3664], ["C", "2i", 0.2976, 0.5378, 0.4149], ["C", "2i", 0.3106, 0.4516, 0.3487], ["C", "2i", 0.32, 0.9438, 0.1665], ["C", "2i", 0.3765, 0.7702, 0.1363], ["C", "2i", 0.4427, 0.788, 0.0434], ["O", "2i", 0.0346, 0.2006, 0.0075], ["O", "2i", 0.1519, 0.1687, 0.8515], ["O", "2i", 0.2835, 0.7956, 0.4587], ["O", "2i", 0.3704, 0.7814, 0.3289], ["O", "2i", 0.4682, 0.017, 0.1693], ["Cl", "2i", 0.1409, 0.9093, 0.6508], ["Cl", "2i", 0.1553, 0.4854, 0.7092], ["Cl", "2i", 0.1623, 0.4119, 0.1253], ["Cl", "2i", 0.2938, 0.6936, 0.8331]], "relaxed_in": "r²SCAN+rVV10", "starting_structure": "a measured one from the Crystallography Open Database"}, "values": {"mean_charges_e": {"N": -0.67, "H": 0.31, "Pt": 1.17, "C": 0.23, "O": -0.94, "Cl": -0.46}, "charges_of_unlike_sites_e": {"N1": -1.25, "N2": -1.1, "N3": 0.35, "H1": 0.49, "H2": 0.6, "H3": 0.6, "H4": 0.66, "H5": 0.61, "H6": 0.09, "H7": 0.14, "H8": 0.14, "H9": 0.06, "H10": 0.48, "H11": 0.02, "H12": 0.12, "H13": 0.48, "H14": 0.67, "H15": 0.02, "H16": 0.04, "H17": 0.07, "C1": 0.01, "C2": 0.0, "C3": 0.01, "C4": 0.34, "C5": 0.24, "C6": 0.05, "C7": 1.44, "C8": 0.02, "C9": -0.01, "O1": -1.21, "O2": -1.26, "O3": -0.48, "O4": -0.52, "O5": -1.25, "Cl1": -0.43, "Cl2": -0.49, "Cl3": -0.46, "Cl4": -0.45}, "mean_basin_volumes_Å3": {"N": 10.3, "H": 4.3, "Pt": 13.9, "C": 9.4, "O": 16.5, "Cl": 29.7}}, "ground_state": {"method": "r²SCAN+rVV10", "program": "our DFT code", "energy_above_hull_meV_per_atom": 252, "magnetic_order": "none"}, "run_times": {"this_property": ["Our DFT code, r²SCAN+rVV10 single point with Bader charges (78 atoms, 60 k-points): 87 s on 16 vCPUs (Intel Xeon)."]}}